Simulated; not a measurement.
{"formula": "CrNi5As", "space_group": "P4/mmm", "property": "orbital make-up of the electronic states", "method": {"name": "r²SCAN, with Löwdin's projections of the states", "program": "our DFT code", "known_error": "In our tests on 61 crystals, our DFT code and VASP agreed within 0.05 eV on a centre and 1 point on a share nine times in ten, but another choice of orbitals often changes a share by 10 to 60% of itself, and typically moves a centre by 0.1 eV, or by 0.3 for an early metal's d and 0.7 for a metal's p."}, "notes": ["Our DFT code projects the states on free atoms' orbitals, made orthogonal by Löwdin's method, and our own script averages over energy, so counts and shares are approximate.", "A shell's centre is the mean energy of the middle 80% of its filled states, over all its element's atoms, and its marks are the means around their 10% and 90% points. Its count includes its share of the bonds, so a formally empty shell has one too.", "Energies are from the Fermi level, and states are counted down to −12 eV, or −17 for Cr 3d, As 4s and As 4p. A shell may have gaps between its marks, so its centre is a mean and needn't be a level. Weight in a distant band can pull a mark far out, and the centre too.", "Densities of states are of both spins, and are converged to about 5%, except beside narrow peaks and in dips. Those at the Fermi level are averaged over about 0.1 eV, so beside a steep edge they take in its tail.", "The rest of the states lies in shells that aren't named, such as most elements' outer s, or in no orbital, as between the atoms. Most metals' empty p shells aren't projected on, so their neighbours' counts and shares take in part of that weight.", "The remaining notes are on the crystal's structure and ground state.", "r²SCAN puts the magnetic metals Cr, Fe and Co too low in energy beside many of their compounds, so one that has been made can seem unstable, most of all where that element is among its competing phases.", "r²SCAN can give a metal moments that are too large, or that the real one lacks, and can choose the wrong order."], "structure": {"cell": {"a": 3.592, "c": 6.491}, "sites": [["Cr", "1a", 0, 0, 0], ["Ni", "1c", 0.5, 0.5, 0], ["Ni", "4i", 0, 0.5, 0.2707], ["As", "1d", 0.5, 0.5, 0.5]], "relaxed_in": "r²SCAN", "starting_structure": "a calculated one from the Alexandria database"}, "values": {"filled_shells": {"Cr 3d": {"electrons_per_atom": 5.1, "centre_eV": -2.32, "lower_mark_eV": -4.3, "upper_mark_eV": -0.3}, "Ni 3d": {"electrons_per_atom": 8.9, "centre_eV": -2.18, "lower_mark_eV": -3.9, "upper_mark_eV": -0.8}, "As 4s": {"electrons_per_atom": 1.6, "centre_eV": -12.73, "lower_mark_eV": -13.7, "upper_mark_eV": -6.6}, "As 4p": {"electrons_per_atom": 3.8, "centre_eV": -5.34, "lower_mark_eV": -7.1, "upper_mark_eV": -2.1}}, "states_at_the_fermi_level_per_eV_per_atom": 0.97, "mean_states_per_eV_per_atom_in_ranges_from_the_fermi_level": {"−1.5 to 0 eV": 1.49, "−0.3 to 0 eV": 0.7, "0 to 0.3 eV": 0.81, "0 to 1.5 eV": 0.62}, "shares_at_the_fermi_level_percent": {"Ni 3d": 55, "Cr 3d": 36, "As 4p": 3, "As 4s": 1, "the rest": 5}, "states_at_the_fermi_level_per_eV_per_atom_of_its_element": {"Cr 3d": 2.41, "Ni 3d": 0.75, "As 4s": 0.047, "As 4p": 0.22}}, "ground_state": {"method": "r²SCAN", "program": "our DFT code", "energy_above_hull_meV_per_atom": 82, "magnetic_order": "ferromagnetic"}, "notes_on_the_results": {"notes": ["Within 1.5 eV of the Fermi level the density of states, per eV and atom and averaged over about 0.1 eV, is highest (2.72) at −1.35 eV. It stays above half of that from −2.68 to −0.98 eV, which reaches beyond those 1.5 eV. Within 1.5 eV of the Fermi level it is lowest (0.41) at +0.65 eV."]}, "run_times": {"this_property": ["Our DFT code, r²SCAN single point with density of states (7 atoms, 600 k-points, 3,240-point k-mesh for the density of states, spin-polarised): 29 s on 16 vCPUs (AMD EPYC)."]}}